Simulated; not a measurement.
{"formula": "Ca2Pt4ZnSb3", "space_group": "P-4m2", "property": "electric field gradients and quadrupole couplings", "method": {"name": "r²SCAN", "program": "dft", "known_error": "These runs use's own PAW data, which differ from the ground state's."}, "notes": ["The gradients are for atoms at rest. Vzz is the tensor's principal value of largest size. A coupling is the size of eQVzz/h, for the isotope's tabulated quadrupole moment Q (Stone, IAEA, INDC(NDS)-0833, 2021). A site's number counts its element's sites in the structure's order.", "Spin–orbit coupling is left out, which can move the gradients at and beside Pt and Sb. In our tests it moved some heavy elements' by next to nothing, and Bi's in Bi₂Se₃ by over half."], "caution": "Some of these results are doubtful; see the notes after them.", "structure": {"cell": {"a": 4.508, "c": 10.578}, "sites": [["Ca", "2g", 0, 0.5, 0.2473], ["Pt", "1a", 0, 0, 0], ["Pt", "1b", 0.5, 0.5, 0], ["Pt", "2g", 0, 0.5, 0.6236], ["Zn", "1c", 0.5, 0.5, 0.5], ["Sb", "1d", 0, 0, 0.5], ["Sb", "2g", 0, 0.5, 0.8666]], "relaxed_in": "r²SCAN", "starting_structure": "a calculated one from the Alexandria database"}, "values": {"sites": {"Ca": {"Vzz_1e21_V_per_m2": 0.27, "asymmetry": 0.93, "isotope": "43Ca", "quadrupole_coupling_size_MHz": 0.262, "highest_NQR_line_MHz": 0.051}, "Pt1": {"Vzz_1e21_V_per_m2": -0.25, "asymmetry": 0.0, "Vzz_axis": "along c"}, "Pt2": {"Vzz_1e21_V_per_m2": 1.08, "asymmetry": 0.0, "Vzz_axis": "along c"}, "Pt3": {"Vzz_1e21_V_per_m2": 18.5, "asymmetry": 0.36, "Vzz_axis": "at right angles to c"}, "Zn": {"Vzz_1e21_V_per_m2": 1.65, "asymmetry": 0.0, "isotope": "67Zn", "quadrupole_coupling_size_MHz": 4.86, "highest_NQR_line_MHz": 1.46}, "Sb1": {"Vzz_1e21_V_per_m2": -3.05, "asymmetry": 0.0, "isotope": "121Sb", "quadrupole_coupling_size_MHz": 40.1, "highest_NQR_line_MHz": 12.0}, "Sb2": {"Vzz_1e21_V_per_m2": -1.09, "asymmetry": 0.43, "isotope": "121Sb", "quadrupole_coupling_size_MHz": 14.3, "highest_NQR_line_MHz": 4.13}}}, "ground_state": {"method": "r²SCAN", "program": "dft", "energy_above_hull_meV_per_atom": 77, "magnetic_order": "none"}, "notes_on_the_results": {"notes": ["At Pt1, a coarser mesh of k-points changes the gradient by 23%.", "At Pt2, a coarser mesh of k-points changes the gradient by 14%.", "By Löwdin's projections in the DFT code, Pt1's d orbitals hold 9.17 electrons, and dxy + dx²−y² − (dxz + dyz)/2 − dz² is +0.02, with z along the axis of Vzz; Pt2's d orbitals hold 9.17 electrons, and dxy + dx²−y² − (dxz + dyz)/2 − dz² is +0.02, with z along the axis of Vzz; Pt3's d orbitals hold 9.20 electrons, and dxy + dx²−y² − (dxz + dyz)/2 − dz² is −0.07, with z along the axis of Vzz. These counts move charge from anions to cations, so they compare only between sites with like neighbours, and to about 0.03 electron. A positive imbalance makes Vzz more positive, but uneven p orbitals, which aren't counted, often outweigh it.", "The gradient at Pt1, Pt2 and Pt3 is what is left of large parts that cancel.", "At Ca, Zn, Sb1 and Sb2, a coarser mesh of k-points may change the gradient by up to a quarter, or by 0.04 × 10²¹ V/m² where it is small.", "We haven't compared a gradient at Pt1, Pt2 and Pt3 with measurement, so the known error doesn't cover it.", "Where the asymmetry is near 1, Vzz's sign and axis say little."]}, "run_times": {"this_property": ["r²SCAN single point with electric field gradients (10 atoms, 1,960 k-points): 3.5 min on 4 vCPUs (Intel Xeon).", "r²SCAN single point with electric field gradients on a coarser k-mesh as a check (10 atoms, 864 k-points): 2.5 min on 4 vCPUs (Intel Xeon).", "r²SCAN single point (10 atoms, 384 k-points): 49 s on 4 vCPUs (Intel Xeon).", "Together these used 27 vCPU-minutes."]}}